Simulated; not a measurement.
{"formula": "Sc5Co2Sb", "space_group": "I4/mcm", "property": "plasma frequency and Fermi velocity", "method": {"name": "r²SCAN", "program": "The DFT code and BoltzTraP2 26.3.1", "known_error": "In our tests on 28 metals, its plasma frequencies missed the measured ones by 13% in the median and were mostly too high, most of all in the magnets Fe and FeSn, at 1.7 and 2.6 times the measured."}, "notes": ["BoltzTraP2 interpolated the bands from 452 irreducible k-points. The sums over the Fermi surface are at 300 K, without spin–orbit coupling. The plasma frequency is Drude's, unscreened. All electrons are taken to have one mean free path λ, which isn't calculated. Correlations that make electrons heavier are left out.", "These are the figures of the magnetic order that is given, and can change much with that order.", "The remaining notes are on the crystal's structure and ground state.", "r²SCAN puts the magnetic metals Cr, Fe and Co too low in energy beside many of their compounds, so one that has been made can seem unstable, most of all where that element is among its competing phases.", "r²SCAN can give a metal moments that are too large, or that the real one lacks, and can choose the wrong order."], "structure": {"cell": {"a": 6.813, "c": 13.931}, "sites": [["Sc", "4c", 0, 0, 0], ["Sc", "16l", 0.1685, 0.6685, 0.1333], ["Co", "8h", 0.3823, 0.8823, 0], ["Sb", "4a", 0, 0, 0.25]], "relaxed_in": "r²SCAN", "starting_structure": "a calculated one from the Alexandria database"}, "values": {"plasma_frequency_eV": 1.78, "rms_fermi_velocity_1e5_m_per_s": 1.86, "resistivity_times_mean_free_path_1e-16_ohm_m2": 31.7, "lowest_plasma_frequency_eV": 1.62, "highest_plasma_frequency_eV": 1.85, "resistivity_times_mean_free_path_along_best_axis_1e-16_ohm_m2": 29.2, "resistivity_times_mean_free_path_along_worst_axis_1e-16_ohm_m2": 38.2, "spin_polarisation_of_current_percent": -5}, "ground_state": {"method": "r²SCAN", "program": "dft", "energy_above_hull_meV_per_atom": 67, "magnetic_order": "ferrimagnetic"}, "notes_on_the_results": {"notes": ["The plasma frequency is 1.85 eV in the ab plane and 1.62 along c, with a root mean square of 1.78.", "The resistivity times λ is 29.2 × 10⁻¹⁶ Ω m² in the ab plane and 38.2 along c, with a harmonic mean of 31.7.", "The mean plasma frequency is 1.22 eV for the majority spin and 1.29 eV for the minority spin, which add in squares. In these sums the two spins have 0.35 and 0.36 states per eV and atom, with root-mean-square velocities of 1.83 and 1.89 × 10⁵ m/s. With one relaxation time, the current's spin polarisation is 5%, in favour of the minority spin."]}, "run_times": {"this_property": ["r²SCAN single point with band energies, 7 runs (16 atoms, 288 k-points, spin-polarised): from 26 s (bands at 30 k-points) to 3.6 min (bands at 320 k-points) on 16 vCPUs, summing to 14 min.", "BoltzTraP2, band interpolation and Boltzmann transport, 4 runs (16 atoms): from 5 s (18 bands, 30 irreducible k-points) to 6 s (20 bands, 452 irreducible k-points) on 4 vCPUs (Intel Xeon), summing to 22 s.", "Together these used 3.7 vCPU-hours."]}}